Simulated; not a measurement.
{"material": "amorphous In₂O₃", "defect": "interstitial N", "method": "These results are calculated by density functional theory, in the hybrid HSE06 unless a key names another functional. The film is modelled by 6 periodic cells, with no surface, which were chosen from 8 for a low energy and a wide gap. First the learned potential PET-MAD-S 1.6 quenched them from the melt at about 60 K/ps, with springs to keep hot anions from pairing. r²SCAN then aged each by keeping whichever of over 100 local disturbances lowered it, and r²SCAN+rVV10 relaxed it to zero stress. Plain r²SCAN then relaxed its atoms once more. Each site is a random hollow of a cell. The film only relaxes about the defect, and isn't melted or annealed with it, so an impurity that was there during growth may be bonded otherwise. The search can move the defect by a bond or more, and to another place at each charge. Our plane-wave PAW DFT code relaxed each charge at fixed volume and spin, first in r²SCAN (500 eV) from distorted starts and from the neighbouring charges' structures, and then in HSE06 (450 eV) from the best of those, at the k-point (¼, ¼, ¼), with Γ too for the band edges. Spin–orbit coupling and zero-point motion are left out. Charged cells have Kumagai and Oba's correction, and vertical levels that of Gake et al., both in our own code, with the film's dielectric constants from perturbation theory in r²SCAN, at Γ in one to three of its cells.", "known_error": "In our tests, mostly on vacancies, H and main-group guests in oxides and nitrides, a site's thermodynamic level in HSE06 moved by 0.05 eV in VASP at the same structures (root mean square), by 0.2 in a cell four times as large, and by 0.2 with 60% more starts, which moved a mean of six sites by 0.1. Most hardly moved, and a few by 1 eV or more. Those starts moved HSE06's vertical levels by 0.4 eV, and formation energies in both HSE06 and r²SCAN by 0.2, apart from two sites in Si₃N₄. Where we compared them, HSE06's gaps of such cells lay from about 1.5 eV under measured ones (SiO₂ and AlN) to about 1 over (Nb₂O₅), so whether a level near an edge is in a real film's gap isn't settled.", "check_against_measurements": "In HSE06, eleven vertical levels in amorphous oxides were 0.9 eV from measured absorption, photoemission and detrapping energies (root mean square), which misses our bar of 0.6, though an absorption also has the attraction that these leave out. The error in a change was 1.2 eV, against 2.1 for predicting none. HSE06's thermodynamic levels in two silicate glasses failed against redox potentials in melts: under 80% of pairs were in order, and changes were worse than predicting none. A melt compensates each charge and these cells don't, and the errors follow the defect's charge, by about 1 eV for each unit.", "definitions": "A level is the Fermi level at which two relaxed charges are equal in energy, whatever barrier lies between them. A vertical level keeps the atoms of its first charge, and has no attraction between electron and hole. Each method's edges are its own highest filled and lowest empty levels of the same cell with nothing added. They can be tail states, and they and the film's own traps can lie on the miscoordinated atoms that a fast quench leaves. U is the level at which a charge gains an electron less that at which it loses one. It is given only at sites where every carrier is on or beside the defect, so its mean needn't be the difference of the mean levels. A carrier counts as spread if under about half of it lies in a sphere of 15 atoms' volume. So small a cell can't hold a shallow, hydrogen-like state. A state with no unpaired electron is spin-restricted. Each method has its own state of each charge, which is the lowest that it found, except that one with a spread carrier has to be 0.7 eV lower to count, and one with a carrier trapped elsewhere 0.5 eV. Charges that weren't tried can be lower, as the film itself can trap further carriers. A bond is any contact within 0.45 Å of the covalent radii's sum that no third atom bridges at over 80°. Formation energies have the Fermi level at the method's own valence edge, and exchange atoms with N₂ molecules. They leave out what the glass itself gained, where undoing the defect shows a gain. An atom's spin or share is that in its Voronoi cell.", "charges_tried": ["+1", "0", "−1", "−2", "−3"], "site": "6 of 6", "place_angstrom": [5.22, 2.82, 4.77], "the_host_cells_atoms_by_number_of_bonds_in_r2scan": {"In": {"4": 2, "5": 14, "6": 26}, "O": {"3": 18, "4": 45}}, "structure_before_relaxing_made_from_the_r2scan_host": {"lattice_angstrom": [[11.259, -0.035, -0.654], [-0.027, 11.028, 0.091], [-0.638, 0.089, 11.024]], "positions_angstrom": {"In1": [0.72, 10.88, 9.2], "In2": [7.15, 8.45, 10.65], "In3": [4.49, 6.58, 10.65], "In4": [0.12, 1.04, 3.7], "In5": [6.17, 4.48, 4.5], "In6": [6.63, -0.08, 4.91], "In7": [7.61, 6.42, 7.94], "In8": [10.41, 7.83, 2.29], "In9": [1.18, 4.99, 9.66], "In10": [8.27, 10.17, 2.39], "In11": [10.81, 8.02, 9.07], "In12": [3.63, 9.6, 10.62], "In13": [7.71, 7.74, 4.87], "In14": [8.23, 2.53, 2.06], "In15": [1.79, 7.67, 4.61], "In16": [1.99, 6.27, 1.59], "In17": [2.97, 4.67, 5.1], "In18": [6.49, 0.82, 10.46], "In19": [0.87, 2.53, 6.79], "In20": [9.32, 2.75, 8.66], "In21": [5.06, 8.12, 2.64], "In22": [4.71, 7.29, 5.83], "In23": [-0.7, 5.95, 6.53], "In24": [1.87, 10.05, 2.02], "In25": [1.62, 2.41, 0.79], "In26": [3.01, 10.61, 6.04], "In27": [4.08, 4.63, 8.11], "In28": [4.63, 3.55, 1.15], "In29": [5.5, 9.62, 8.06], "In30": [9.04, 2.07, 5.19], "In31": [2.17, 7.76, 7.84], "In32": [10.31, 10.77, -0.1], "In33": [6.56, 4.09, 10.12], "In34": [7.63, 5.96, 1.83], "In35": [10.71, 9.65, 5.24], "In36": [3.25, 1.99, 3.69], "In37": [8.71, 10.1, 7.73], "In38": [10.16, 5.12, -0.29], "In39": [6.27, 1.98, 7.12], "In40": [0.11, 4.35, 3.65], "In41": [3.28, 1.84, 8.97], "In42": [5.28, 0.47, 1.94], "O43": [10.8, 5.76, 1.65], "O44": [1.98, 3.65, 8.28], "O45": [2.46, 2.71, 5.44], "O46": [6.4, 7.57, 1.16], "O47": [0.03, 9.66, 11.04], "O48": [4.36, 3.42, 9.99], "O49": [8.71, 8.06, 8.79], "O50": [2.01, 0.73, 7.52], "O51": [0.33, 6.61, 8.25], "O52": [1.97, 5.71, 3.6], "O53": [1.72, 1.25, 10.27], "O54": [8.78, 3.69, 0.42], "O55": [10.75, 9.52, 7.48], "O56": [9.86, 0.67, 8.89], "O57": [3.73, 7.26, 1.06], "O58": [8.85, 0.79, 0.81], "O59": [7.88, 0.71, 6.55], "O60": [6.47, 7.98, 6.83], "O61": [3.58, 1.78, 1.6], "O62": [7.17, 2.28, 9.05], "O63": [5.83, 5.66, 8.89], "O64": [2.01, 9.12, 9.42], "O65": [6.0, 6.63, 4.13], "O66": [10.35, 10.03, 3.13], "O67": [0.6, 0.63, 1.64], "O68": [1.29, 2.82, 2.88], "O69": [7.2, 10.22, 9.25], "O70": [0.07, 6.41, 10.91], "O71": [4.99, 0.82, 3.92], "O72": [8.54, 7.45, 2.99], "O73": [7.96, 0.91, 3.56], "O74": [4.39, 3.87, 3.46], "O75": [1.46, 9.16, 6.14], "O76": [-1.11, 3.02, 7.43], "O77": [10.92, 0.86, 5.14], "O78": [4.58, 0.19, 9.49], "O79": [11.7, 4.45, 5.03], "O80": [3.84, 8.84, 7.1], "O81": [8.66, 9.43, 5.66], "O82": [3.89, 9.91, 1.58], "O83": [-0.4, 3.61, 10.58], "O84": [6.63, 9.36, 3.66], "O85": [3.76, 8.4, 4.26], "O86": [5.19, 0.07, 6.49], "O87": [10.0, 2.68, 3.29], "O88": [10.95, 7.44, 4.43], "O89": [6.58, 10.27, 0.96], "O90": [7.65, 4.31, 3.07], "O91": [8.5, 6.41, -0.04], "O92": [9.36, 9.09, 0.81], "O93": [2.63, 6.5, 6.2], "O94": [7.21, 3.11, 5.65], "O95": [1.22, 8.18, 2.58], "O96": [2.67, 4.4, 0.62], "O97": [8.54, 6.17, 6.06], "O98": [4.43, 2.69, 7.41], "O99": [2.13, 0.1, 3.97], "O100": [5.13, 8.39, 9.74], "O101": [6.36, 2.08, 1.05], "O102": [3.0, 6.17, 9.16], "O103": [8.54, 4.75, 8.85], "O104": [4.83, 5.14, 6.11], "O105": [6.05, 4.98, 0.72], "N106": [5.22, 2.82, 4.77]}}, "gap_in_hse06_ev": 1.91, "gap_in_r2scan_ev": 0.88, "levels": [{"charges": "+1/0", "above_valence_edge_in_hse06_ev": 2.24, "below_conduction_edge_in_hse06_ev": -0.33, "above_valence_edge_in_r2scan_ev": 1.34, "notes_on_hse06": ["Here it lies above the conduction edge, so charge 0 is at best metastable."]}, {"charges": "0/−1", "above_valence_edge_in_hse06_ev": 2.59, "below_conduction_edge_in_hse06_ev": -0.68, "above_valence_edge_in_r2scan_ev": 1.88, "notes_on_hse06": ["Here it lies above the conduction edge, so charge −1 is at best metastable."]}, {"charges": "−1/−2", "above_valence_edge_in_hse06_ev": 3.18, "below_conduction_edge_in_hse06_ev": -1.27, "above_valence_edge_in_r2scan_ev": 2.06, "notes_on_hse06": ["Here it lies above the conduction edge, so charge −2 is at best metastable."]}, {"charges": "−2/−3", "above_valence_edge_in_hse06_ev": 2.07, "below_conduction_edge_in_hse06_ev": -0.16, "above_valence_edge_in_r2scan_ev": 1.36, "notes_on_hse06": ["Here it lies above the conduction edge, so charge −3 is at best metastable."]}, {"charges": "−1/−3", "above_valence_edge_in_hse06_ev": 2.63, "below_conduction_edge_in_hse06_ev": -0.71, "above_valence_edge_in_r2scan_ev": 1.71, "notes_on_hse06": ["Here it lies above the conduction edge, so charge −3 is at best metastable."]}], "vertical_levels": [{"from_charge": "0", "to_charge": "+1", "above_valence_edge_in_hse06_ev": 0.77, "below_conduction_edge_in_hse06_ev": 1.14}, {"from_charge": "−1", "to_charge": "0", "above_valence_edge_in_hse06_ev": 1.13, "below_conduction_edge_in_hse06_ev": 0.78}, {"from_charge": "−2", "to_charge": "−3", "above_valence_edge_in_hse06_ev": 3.27, "below_conduction_edge_in_hse06_ev": -1.36, "notes_on_hse06": ["Here it lies within the conduction band."]}, {"from_charge": "−3", "to_charge": "−2", "above_valence_edge_in_hse06_ev": 1.06, "below_conduction_edge_in_hse06_ev": 0.85}], "u_by_charge_in_hse06_ev": {"0": 0.35, "−1": 0.59, "−2": -1.11}, "states_in_hse06": [{"charge": "+1", "unpaired_electrons": 2, "carriers": "on or beside the defect", "lowest_of_the_charges_tried_at_fermi_levels": "throughout the gap", "formation_energy_in_hse06_ev": 1.25, "formation_energy_in_r2scan_ev": 1.92, "correction_included_in_hse06_ev": 0.18, "bonds_of_the_added_N": "O at 1.22, In at 2.42, In at 2.44, In at 2.54 Å", "new_bonds_between_anions": ["O74–N106 at 1.22 Å"], "atoms_with_most_spin": [{"atom": "N106", "spin": 1.07}, {"atom": "O74", "spin": 0.67, "from_the_added_atom_angstrom": 1.2, "bonds": "N at 1.22, In at 2.29 Å"}], "other_minima": [{"uncorrected_energy_over_this_in_hse06_ev": 0.11, "unpaired_electrons": 2}, {"uncorrected_energy_over_this_in_hse06_ev": 0.49, "unpaired_electrons": 0}], "unpaired_electrons_tried_in_either_method": [0, 2], "starts": {"HSE06": 3, "r²SCAN": 21}, "largest_force_ev_per_angstrom": 0.05, "relaxed_positions_of_atoms_that_moved_over_0.15_angstrom": {"In5": [6.59, 4.76, 4.89], "In17": [2.82, 4.68, 5.37], "In28": [4.65, 3.47, 0.77], "In33": [6.68, 4.18, 10.02], "In41": [3.28, 1.83, 8.79], "O43": [10.94, 5.73, 1.63], "O48": [4.46, 3.32, 9.79], "O54": [8.72, 3.86, 0.54], "O57": [3.69, 7.2, 1.19], "O72": [8.59, 7.21, 3.02], "O74": [4.49, 4.61, 2.75], "O90": [7.48, 4.3, 3.09], "O94": [7.31, 3.1, 5.79], "O97": [8.41, 6.07, 5.98], "O98": [4.44, 2.73, 7.27], "O105": [6.05, 4.97, 0.51], "N106": [4.48, 3.92, 3.76]}}, {"charge": "0", "unpaired_electrons": 1, "carriers": "on or beside the defect", "formation_energy_in_hse06_ev": 3.49, "formation_energy_in_r2scan_ev": 3.26, "bonds_of_the_added_N": "O at 1.32, In at 2.16, In at 2.17 Å", "new_bonds_between_anions": ["O74–N106 at 1.32 Å"], "atoms_with_most_spin": [{"atom": "N106", "spin": 0.72}, {"atom": "O74", "spin": 0.24, "from_the_added_atom_angstrom": 1.3, "bonds": "N at 1.32, In at 2.20, In at 2.28 Å"}], "other_minima": [{"uncorrected_energy_over_this_in_hse06_ev": 0.12, "unpaired_electrons": 1}, {"uncorrected_energy_over_this_in_hse06_ev": 0.38, "unpaired_electrons": 1, "carriers": "some spread over the cell"}], "unpaired_electrons_tried_in_either_method": [1, 3], "starts": {"HSE06": 3, "r²SCAN": 18}, "largest_force_ev_per_angstrom": 0.017, "relaxed_positions_of_atoms_that_moved_over_0.15_angstrom": {"In3": [4.47, 6.69, 10.8], "In5": [6.64, 4.77, 4.86], "In6": [6.49, 0.01, 4.89], "In7": [7.47, 6.39, 7.84], "In12": [3.82, 9.83, 10.61], "In13": [7.77, 7.91, 4.88], "In16": [1.95, 6.13, 1.68], "In17": [2.74, 4.54, 5.46], "In19": [0.78, 2.41, 6.84], "In22": [4.85, 7.39, 5.87], "In27": [4.33, 4.88, 8.18], "In28": [4.63, 3.51, 0.97], "In30": [9.03, 1.91, 5.22], "In36": [3.06, 1.91, 3.61], "In41": [3.27, 1.99, 8.81], "O43": [10.96, 5.69, 1.66], "O45": [2.24, 2.56, 5.37], "O52": [1.99, 5.6, 3.74], "O57": [3.75, 7.07, 1.31], "O59": [7.74, 0.61, 6.54], "O60": [6.58, 8.29, 6.8], "O63": [5.91, 5.88, 9.27], "O64": [2.19, 9.2, 9.49], "O65": [6.09, 6.79, 4.16], "O74": [4.26, 3.71, 3.21], "O78": [4.66, 0.38, 9.38], "O81": [8.85, 9.43, 5.69], "O86": [5.07, 0.2, 6.49], "O89": [6.47, 10.36, 0.9], "O90": [7.78, 4.4, 3.15], "O91": [8.65, 6.44, 0.19], "O93": [2.93, 6.4, 6.36], "O94": [7.34, 3.07, 5.75], "O98": [4.42, 3.0, 7.26], "O104": [5.73, 5.6, 6.68], "N106": [4.6, 4.29, 4.35]}}, {"charge": "−1", "unpaired_electrons": 0, "carriers": "on or beside the defect", "formation_energy_in_hse06_ev": 6.08, "formation_energy_in_r2scan_ev": 5.14, "correction_included_in_hse06_ev": 0.02, "bonds_of_the_added_N": "O at 1.45, In at 2.13, In at 2.16, In at 2.19 Å", "new_bonds_between_anions": ["O74–N106 at 1.45 Å"], "other_minima": [{"uncorrected_energy_over_this_in_hse06_ev": 0.22, "unpaired_electrons": 2, "carriers": "some away from the defect"}], "unpaired_electrons_tried_in_either_method": [0, 2], "starts": {"HSE06": 2, "r²SCAN": 25}, "largest_force_ev_per_angstrom": 0.015, "relaxed_positions_of_atoms_that_moved_over_0.15_angstrom": {"In16": [2.39, 6.01, 1.65], "In17": [2.79, 4.71, 5.21], "In28": [4.71, 3.52, 0.9], "In33": [6.71, 4.13, 10.03], "In34": [7.79, 5.93, 1.81], "O43": [10.3, 5.71, 1.82], "O45": [2.29, 2.7, 5.42], "O48": [4.43, 3.34, 9.86], "O52": [1.71, 5.74, 3.58], "O57": [3.82, 7.32, 0.95], "O70": [0.13, 6.38, 11.07], "O74": [4.2, 4.83, 2.51], "O85": [3.78, 8.25, 4.19], "O96": [2.7, 4.3, 0.39], "O104": [4.77, 5.23, 6.23], "O105": [6.21, 4.93, 0.56], "N106": [4.22, 4.05, 3.73]}}, {"charge": "−2", "unpaired_electrons": 1, "carriers": "on or beside the defect", "formation_energy_in_hse06_ev": 9.26, "formation_energy_in_r2scan_ev": 7.19, "correction_included_in_hse06_ev": 0.15, "bonds_of_the_added_N": "In at 2.20, In at 2.26, In at 2.26, In at 2.32 Å", "atoms_with_most_spin": [{"atom": "N106", "spin": 0.83}], "unpaired_electrons_tried_in_either_method": [1], "starts": {"HSE06": 1, "r²SCAN": 20}, "largest_force_ev_per_angstrom": 0.025, "relaxed_positions_of_atoms_that_moved_over_0.15_angstrom": {"In2": [6.98, 8.54, 10.89], "In3": [4.53, 6.48, 10.53], "In7": [7.66, 6.52, 8.08], "In11": [10.97, 8.06, 9.13], "In12": [3.44, 9.37, 10.62], "In15": [1.9, 7.73, 4.52], "In16": [2.26, 6.28, 1.63], "In17": [3.08, 4.91, 4.65], "In21": [5.08, 8.03, 2.86], "In26": [3.13, 10.46, 5.92], "In27": [4.02, 4.55, 7.95], "In40": [-0.13, 4.33, 3.63], "O43": [10.16, 5.73, 1.76], "O45": [2.42, 3.04, 5.33], "O46": [6.29, 7.45, 1.29], "O49": [8.91, 8.1, 8.73], "O52": [1.43, 5.68, 3.51], "O57": [3.56, 7.37, 0.43], "O60": [6.52, 8.06, 6.97], "O64": [1.86, 9.11, 9.3], "O65": [6.14, 6.71, 4.37], "O72": [8.49, 7.63, 2.97], "O74": [3.74, 6.46, 3.15], "O76": [-1.09, 2.73, 7.54], "O78": [4.51, 0.07, 9.58], "O79": [11.23, 4.33, 5.05], "O80": [3.86, 8.74, 7.25], "O85": [3.86, 8.77, 4.55], "O91": [8.35, 6.48, -0.25], "O102": [3.02, 6.09, 9.01], "N106": [4.55, 3.84, 3.3]}}, {"charge": "−3", "unpaired_electrons": 0, "formation_energy_in_hse06_ev": 11.33, "formation_energy_in_r2scan_ev": 8.56, "correction_included_in_hse06_ev": 0.56, "bonds_of_the_added_N": "In at 2.13, In at 2.15, In at 2.16, In at 2.17 Å", "unpaired_electrons_tried_in_either_method": [0], "starts": {"HSE06": 1, "r²SCAN": 12}, "largest_force_ev_per_angstrom": 0.012, "relaxed_positions_of_atoms_that_moved_over_0.15_angstrom": {"In2": [6.96, 8.55, 10.93], "In3": [4.52, 6.47, 10.5], "In7": [7.66, 6.52, 8.1], "In11": [10.99, 8.07, 9.11], "In12": [3.42, 9.35, 10.6], "In15": [1.98, 7.79, 4.46], "In16": [2.23, 6.33, 1.6], "In17": [3.09, 4.94, 4.55], "In21": [5.12, 8.1, 2.89], "In22": [4.78, 7.31, 5.96], "In26": [3.18, 10.48, 5.91], "In27": [4.0, 4.55, 7.92], "In40": [-0.13, 4.33, 3.62], "O43": [10.15, 5.72, 1.74], "O45": [2.38, 3.08, 5.34], "O46": [6.27, 7.46, 1.3], "O49": [8.93, 8.11, 8.73], "O52": [1.41, 5.69, 3.47], "O57": [3.53, 7.35, 0.35], "O60": [6.53, 8.06, 6.99], "O64": [1.84, 9.11, 9.27], "O65": [6.11, 6.69, 4.36], "O74": [3.58, 6.76, 3.18], "O76": [-1.08, 2.73, 7.56], "O78": [4.5, 0.07, 9.61], "O79": [11.16, 4.33, 5.04], "O80": [3.87, 8.74, 7.29], "O85": [3.96, 8.87, 4.63], "O91": [8.34, 6.5, -0.26], "O93": [2.6, 6.53, 6.01], "O97": [8.59, 6.27, 6.19], "O102": [3.02, 6.1, 8.97], "N106": [4.47, 3.81, 3.34]}}]}